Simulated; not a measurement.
{"title": "A matched pair for the selective deposition of HfO₂: HfCl₄, with no inhibitor, on O-covered W and on SiO₂", "precursor": "HfCl₄ [hafnium tetrachloride]", "series": ["Selective deposition: HfCl₄ [hafnium tetrachloride], with no inhibitor, on two surfaces. The first is each member in turn, and the second is amorphous SiO₂ with 4.1 OH per nm²", "Selective deposition: each precursor, with no inhibitor, on two surfaces. The first is W(110), with half a layer of O in threefold hollows (2×1), and the second is amorphous SiO₂ with 4.1 OH per nm²"], "method": "Plane-wave PAW DFT, on periodic slabs. Learned potentials quenched any glass and proposed the poses and paths, and r²SCAN+rVV10 refined the lowest, so it gives the structures, bond lengths and charges. The other functionals' energies are single points on those structures, with hybrids only where the slab has a gap. A lower pose or path may exist, and only a few sorts of first reaction were searched.", "known_errors": "Such calculations failed our test of whether they predict a measured selectivity. A kinetic rule, which we fixed beforehand, turned their energies into a call of growth on one surface, on the other, or with no selectivity. It was right for 22 of 50 published cases (44%), where always saying “no selectivity” is right for 25. Of the 25 selective cases it got 6 and had 3 backwards, and it called 9 of the other 25 selective. Where all the functionals agreed it was right for 19 of 38. On 24 further cases it got 11, as does that same guess. This tests the slabs, the energies and that rule together, and says nothing of any one energy's accuracy. The simpler comparisons of rates that are given here weren't tested themselves, and neither they nor the methods' agreement should be read as a forecast of whether or where a film grows. Each surface is one small, ideal patch, which is taken to stay as it is. A rate is that of the most reactive site that was found, however scarce, so a face with few such sites can seem as reactive as one with many. Steps, grain boundaries, dirt, later reactions, the precursor's decomposition in the gas and the growth of nuclei are left out, so a ratio of first steps' rates isn't a film's selectivity. This method's transition states missed our check against measurements: r²SCAN+rVV10 put 18 of 19, mostly of small molecules on silicon and metals, lower against the gas than experiments do, and was off by 0.38 eV on average (76% of their mean size, or 3.7 decades in a rate at 250 °C), and rev-vdW-DF2 by 0.30 eV (59%). A second check judged r²SCAN+rVV10's mean errors by pass marks that we fixed beforehand. Its measurements are mostly of small molecules, and its desorptions mostly of weakly bound ones, near 200 K. The 55 free-energy barriers to desorption from metals were 22% off, mostly too high, which passes, but is no better than guessing one value for all (rev-vdW-DF2 was 30% off, mostly too low, and misses). Without Au and Ag r²SCAN+rVV10's error is 32%, which would miss. The 31 on bare oxides and graphite were 18% off, which passes (rev-vdW-DF2 was 29% off, and misses). The 20 prefactors of desorption were 1.5 decades off, mostly too high, which only just passes, but is no better than guessing one value for all. The 16 free-energy barriers to a first reaction on metals were 26% off, mostly too low, which misses (rev-vdW-DF2 was 26% off, mostly too low, and misses). The 14 free-energy barriers to a layer's decomposition on metals were 51% off, mostly too high, which misses, and is no better than guessing one value for all (rev-vdW-DF2 was 50% off, and misses). The worst was four times too high, in a perfect layer that left its fragments no free site, and 3 more layers gave no value. The 10 chances that a precursor reacts at a collision were 4.2 decades off, too high in 8, which misses, and is no better than guessing one value for all (rev-vdW-DF2 was 4.0 decades off, too high in 8, and misses). About half of those references are our estimates from the dose that saturates a face, whereas the calculation is for its best site. The 12 chances that H₂ or CH₄ reacts at a collision with a metal were 1.6 decades off, too high in 12, which passes (rev-vdW-DF2 was 1.0 decades off, too high in 10, and passes). The 43 full layers' densities were 27% off, which misses. On metals the outcome was right for 42 of 43 molecules that react on heating, and 18 of 27 that leave whole, which misses. Another 5 of its slowest cases hadn't ended. No rate was checked for a precursor of Mo, Ru or Hf, on a native oxide, or for any precursor on a layer. The SiO₂ slab isn't in its lowest form. The values here count from the slab as it was prepared, unless they say otherwise.", "definitions": "Energies are electronic ones, in eV, with no zero-point term. A binding energy, a top and a reaction energy count from the surface and the molecule apart, and are negative where they lie lower. A reaction's top is its highest saddle, or what stands in for one, and its products may lie higher still. Its barrier is that top above the whole molecule's bound state, as it's given. No barrier was searched between that state and the gas or a path's start, so the desorption barrier is taken as the binding's size. A reaction's values are those of the site where its path was followed, and its product may lie lower at another. A table of the fastest reaction's rates takes each method's own fastest at each temperature. A star marks what is bound to the surface, and ·H a molecule or ligand that has taken up a hydrogen.", "rates": {"about": "Rates are by transition-state theory, from each named method's energies on r²SCAN+rVV10's structures, with a value for each temperature. The spread is the range of the methods' logarithms. rev-vdW-DF2 and optB88-vdW are close kin, so their agreement shows little. Gases are ideal, with their translation, rigid rotation, symmetry number and spin. Calculated vibrations are r²SCAN+rVV10's harmonic ones, of the whole molecule and of the surface's light atoms that it engages. A small imaginary one counts as real, and any under 50 cm⁻¹ is raised to that. Every site is taken to cover 0.2 nm², to match the calculated one, to ignore its neighbours and to trap each molecule that strikes it while it's empty. Desorption follows from that by detailed balance. “At once” marks a constant over kT/h, about 10¹³ s⁻¹, where this theory fails and no spread is given. A reaction's rate is how fast an unreacted site is converted for good, if that were its only reaction. A product can fall back until its by-product leaves, or until a further step uses it up, which is assumed to take a second. Only the time that a site spends unreacted is counted, so a rate can exceed that step's. A reaction with no barrier, whose product lies below the bound molecule, is taken straight from the gas, with no wait as that molecule, so its rate is an upper limit. The rate includes the wait for a molecule, so it can't exceed the collisions, and methods that all reach that limit may still differ on the barrier. Tunnelling, other conformers and a weakly bound molecule's free gliding are left out, so the spread isn't the whole error. These are single steps on an ideal face, and not rates of growth.", "celsius": [150, 250, 350], "pressures_Pa": {"precursor": 10}}, "surfaces": {"O-covered W": {"is": "W(110), with half a layer of O in threefold hollows (2×1)", "work_function_eV": {"r²SCAN+rVV10": 5.13}}, "SiO₂": {"is": "amorphous SiO₂ with 4.1 OH per nm²", "note": "This is one patch of 1.5 nm² of one glass, whose sites differ from each other and from other patches'. It has strained small rings, and hollows about 5 Å deep.", "slab's_band_edges_from_the_vacuum_eV": {"r²SCAN+rVV10": {"highest_filled": -8.15, "lowest_empty": -1.93}, "HSE06-D3(BJ)": {"highest_filled": -9.09, "lowest_empty": -1.75}}}}, "precursor_on_the_clean_surfaces": {"O-covered W": {"cell": "1.13 nm², 72 atoms before the gas, 3×3 k-points and 540 eV", "whole_molecule": {"held_by": "2 bonds between its Hf and the face's O, 3 bonds between its Cl and the face's W and 3 bonds between its Hf and the face's W", "shortest_distances_Å": {"its Hf to the face's O": 2.07, "its Cl to the face's W": 2.53, "its Hf to the face's W": 3.17}, "its_most_stretched_bond": "Hf–Cl, by 20%", "bader_charge_of_the_bound_molecule_e": -0.02, "binding_energy_eV": {"r²SCAN+rVV10": -2.18, "rev-vdW-DF2": -1.76, "optB88-vdW": -1.82, "spread": "0.42 eV (19%)"}, "vibrations": "calculated", "desorption": {"log10_prefactor_per_second_at_250_C": 17.2, "log10_rate_constant_per_second": {"r²SCAN+rVV10": [-7.4, -2.7, 0.5], "rev-vdW-DF2": [-2.5, 1.3, 3.8], "optB88-vdW": [-3.1, 0.8, 3.4], "spread": [4.9, 4.0, 3.3]}}}, "fastest_reaction_by_r²SCAN+rVV10_at_250_C": {"equation": "HfCl₄ → HfCl₃* + Cl*", "doubts": ["Some of these results are doubtful; see the notes after them."], "sort": "scission of its Hf–Cl bond", "bader_charge_of_the_gas's_atoms_at_its_end_e": -0.03, "reaction_energy_eV": {"r²SCAN+rVV10": -2.35, "rev-vdW-DF2": -1.89, "optB88-vdW": -1.88, "spread": "0.47 eV (20%)"}, "vibrations": "calculated", "notes_on_the_results": {"doubts": ["No barrier was found on the path to its product, so its rate is an upper limit."]}}, "log10_rate_of_the_fastest_reaction_per_site_per_second": {"r²SCAN+rVV10": [4.2, 4.1, 4.0], "rev-vdW-DF2": [4.2, 3.7, 1.2], "optB88-vdW": [4.2, 3.7, 1.1], "spread": [0.0, 0.4, 2.9]}}, "SiO₂": {"cell": "1.45 nm², 101 atoms before the gas, 1×1 k-points and 540 eV", "whole_molecule": {"held_by": "2 bonds between its Hf and the face's O and 2 hydrogen bonds between its Cl and the face's H", "shortest_distances_Å": {"its Hf to the face's O": 2.32, "its Cl to the face's H": 2.36}, "its_most_stretched_bond": "Hf–Cl, by 6%", "bader_charge_of_the_bound_molecule_e": -0.04, "binding_energy_eV": {"r²SCAN+rVV10": -1.32, "rev-vdW-DF2": -1.03, "optB88-vdW": -1.28, "HSE06-D3(BJ)": -1.36, "ωB97M-V": -1.44, "spread": "0.41 eV (31%)"}, "vibrations": "calculated", "desorption": {"log10_prefactor_per_second_at_250_C": 17.4, "log10_rate_constant_per_second": {"r²SCAN+rVV10": [3.0, 5.7, 7.6], "rev-vdW-DF2": [6.4, 8.5, 9.9], "optB88-vdW": [3.5, 6.2, 8.0], "HSE06-D3(BJ)": [2.5, 5.4, 7.3], "ωB97M-V": [1.6, 4.6, 6.7], "spread": [4.8, 3.9, 3.2]}}}, "fastest_reaction_by_r²SCAN+rVV10_at_250_C": {"equation": "O–H* + HfCl₄ → O–HfCl₃* + HCl", "sort": "exchange of its Cl with the face's O–H", "lengths_at_its_top_Å": {"O–H, parting": 1.39, "H–Cl, forming": 1.43, "Hf–O, forming": 2.1}, "barrier_eV": {"r²SCAN+rVV10": 0.59, "rev-vdW-DF2": 0.57, "optB88-vdW": 0.59, "HSE06-D3(BJ)": 0.63, "ωB97M-V": 0.72, "spread": "0.15 eV (25%)"}, "top_eV": {"r²SCAN+rVV10": -0.73, "rev-vdW-DF2": -0.47, "optB88-vdW": -0.69, "HSE06-D3(BJ)": -0.73, "ωB97M-V": -0.72, "spread": "0.26 eV (36%)"}, "reaction_energy_with_the_by_product_in_the_gas_eV": {"r²SCAN+rVV10": -0.56, "rev-vdW-DF2": -0.43, "optB88-vdW": -0.59, "HSE06-D3(BJ)": -0.66, "ωB97M-V": -0.67, "spread": "0.24 eV (43%)"}, "desorption_barrier_of_the_by_product_eV": {"r²SCAN+rVV10": 0.5, "rev-vdW-DF2": 0.4, "optB88-vdW": 0.49, "HSE06-D3(BJ)": 0.43, "ωB97M-V": 0.49, "spread": "0.10 eV (20%)"}, "vibrations": "calculated", "log10_prefactor_per_second_at_250_C": 12.5}, "log10_rate_of_the_fastest_reaction_per_site_per_second": {"r²SCAN+rVV10": [4.2, 4.1, 4.0], "rev-vdW-DF2": [4.1, 3.7, 3.1], "optB88-vdW": [4.2, 4.1, 4.0], "HSE06-D3(BJ)": [4.2, 4.1, 4.0], "ωB97M-V": [4.1, 4.1, 4.0], "spread": [0.1, 0.4, 0.9]}}}, "comparison": {"about": "These are calculated steps on ideal slabs, and no forecast of whether or where a film grows, even where the methods agree. A rule that we built on such steps called 22 of 50 published cases of selective deposition rightly (44%), where always saying “no selectivity” gets 25. What follows comes from the same states as the rates above. The precursor's uptake is how often an empty site gains it for at least a second. Where the bound molecule stays that long, every collision is assumed to count, less any that a calculated saddle before that state turns back. Otherwise it's the collisions times the chance of its likeliest reaction that leaves its central atom there. It has a range where a product can fall back or carry that atom off, or where the whole molecule, if it ignored its neighbours, would fill most sites but leaves within a second, as the further step that uses that state up takes a second or no time. Where r²SCAN+rVV10 has a by-product leave within that second, its calculated exit is the further step, and gives no range.", "log10_of_the_precursor's_uptake_on_O-covered W_over_that_on_SiO₂": {"r²SCAN+rVV10": [0.0, 0.0, 0.0], "rev-vdW-DF2": [0.1, 0.1, "-1.9 to 1.0"], "optB88-vdW": [0.0, -0.4, "-2.9 to 0.1"], "spread": [0.1, 0.5, 2.9]}, "at_250_C": "By r²SCAN+rVV10, on O-covered W the precursor binds by 2.2 eV and stays, and is assumed to be taken up at every collision, which is an upper limit, as any barrier on its way in is left out. On SiO₂ the precursor is taken up by reacting (O–H* + HfCl₄ → O–HfCl₃* + HCl), at about 10^4 s⁻¹. Its calculated uptake is within tenfold on the two by all 3 methods. It's over 1 s⁻¹ on both by all 3 methods."}, "run_times": {"about": "Measured hours of all the calculations that this pair draws on, most of which other records share. A card is a GPU.", "programs": ["dft", "dft", "PET-MAD-S 1.6.0", "simple-dftd3 1.7"], "r²SCAN+rVV10": {"core_hours": 102.95}, "rev-vdW-DF2": {"core_hours": 8.33}, "optB88-vdW": {"core_hours": 7.54}, "HSE06-D3(BJ)": {"core_hours": 0.09, "card_hours": 0.02}, "ωB97M-V": {"core_hours": 0.2, "card_hours": 0.05}, "searches, and other runs": {"core_hours": 45.13, "card_hours": 0.04}}}